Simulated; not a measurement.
{"formula": "La2Ti2O7", "space_group": "Fd-3m", "property": "electronic permittivity and Born charges", "method": {"name": "HSE06 perturbation theory, with the ions held, on the structure from r²SCAN", "program": "dft", "known_error": "In our tests of HSE06 on 19 crystals without moments, the electronic permittivity was typically 2% from the measured one, and at worst 35% too low."}, "notes": ["The indices and the reflectance, at normal incidence, hold well below the gap and above the vibrations, and the polarisability is by Clausius and Mossotti's relation.", "Tensors have x along a and y in the plane of a and b, and a Born tensor is that of the atom at its site's listed position, with a row for each direction of the field. An element's sites are numbered in the structure's order.", "The remaining notes are on the crystal's structure and ground state.", "In a wide-gap oxide of Ti, V, Nb, Ta, Mo or W, the gap in r²SCAN is typically 0 to 15% below the measured edge of absorption, by our tests."], "caution": "Some of these results are doubtful; see the notes after them.", "values": {"electronic_permittivity": 5.04, "refractive_index": 2.24, "principal_refractive_indices": [2.245, 2.245, 2.245], "birefringence": 0.0, "reflectance_below_the_gap": 0.147, "electronic_polarisability_Å3_per_formula_unit": 19.4, "electronic_permittivity_tensor": [[5.04, 0, 0], [0, 5.04, 0], [0, 0, 5.04]], "born_charges_e": [{"site": "La", "mean": 4.13, "tensor": [[4.13, 0.2, 0.2], [0.2, 4.13, 0.2], [0.2, 0.2, 4.13]]}, {"site": "Ti", "mean": 6.34}, {"site": "O1", "mean": -2.85}, {"site": "O2", "mean": -3.01, "tensor": [[-2.41, 0, 0], [0, -3.32, -1.46], [0, -1.46, -3.32]]}]}, "structure": {"origin_choice": 2, "cell": {"a": 10.428}, "sites": [["La", "16c", 0, 0, 0], ["Ti", "16d", 0.5, 0.5, 0.5], ["O", "8a", 0.125, 0.125, 0.125], ["O", "48f", 0.428, 0.125, 0.125]], "relaxed_in": "r²SCAN", "starting_structure": "a calculated one from the Open Quantum Materials Database"}, "ground_state": {"method": "r²SCAN", "program": "dft", "energy_above_hull_meV_per_atom": 62, "magnetic_order": "none"}, "notes_on_the_results": {"notes": ["The structure's stability wasn't tested in HSE06. In r²SCAN a vibration at Γ is imaginary, at 100i cm⁻¹.", "The remaining notes are on the crystal's structure and ground state.", "The crystal lies 62 meV per atom above another structure of this formula, a measured one (COD 1001022) in space group P2_1."]}, "run_times": {"this_property": ["HSE06 single point (22 atoms, 2×2×2 k-mesh): 12 s on 16 vCPUs (Intel Xeon).", "HSE06 DFPT permittivity and Born charges with their ground state (22 atoms, 2×2×2 k-mesh, further k-points of its own for the field's response): 37 s on 16 vCPUs (Intel Xeon).", "Together these used 13 vCPU-minutes."]}}